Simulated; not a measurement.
{"formula": "BaCoF4", "space_group": "Cc", "property": "quasiparticle band gap", "method": {"name": "G₀W₀ from r²SCAN, without phonons or spin–orbit coupling, but for the values that name the coupling", "program": "VASP 6.6.1", "known_error": "In our tests on 16 magnetic insulators of 3d metals, G₀W₀ from r²SCAN missed the measured gap, mostly an optical one, by 0.35 eV on average and by 1.1 at worst, and was usually too narrow."}, "notes": ["The d orbitals of Co are filled as in the ground state, but neither r²SCAN nor G₀W₀ has a U.", "Whether the gap is direct is judged in the zone of the magnetic cell, which is twice as large as the crystal's primitive cell and folds its bands.", "Excitations within a partly filled d shell can absorb light far below this gap.", "VASP gives the quasiparticle levels, in the ground state's magnetic order, and our own scripts extrapolate them in k-points and basis and interpolate them between k-points.", "The remaining notes are on the crystal's structure and ground state.", "r²SCAN+U can choose the wrong magnetic order, or give one to a crystal that really has none.", "With a U, an order of the d orbitals can distort a crystal far more than it really does."], "caution": "Some of these results are doubtful; see the notes after them.", "structure": {"cell": {"a": 4.2, "b": 14.545, "c": 5.871, "beta": 90.08}, "sites": [["Ba", "4a", 0, 0.1463, 0], ["Co", "4a", 0.0032, 0.412, 0.9578], ["F", "4a", 0.0001, 0.3335, 0.2349], ["F", "4a", 0.0028, 0.0781, 0.4493], ["F", "4a", 0.0071, 0.4714, 0.6397], ["F", "4a", 0.4976, 0.2004, 0.2588]], "relaxed_in": "r²SCAN+U (U = 2.3 eV on Co)", "starting_structure": "a measured one from the Crystallography Open Database"}, "values": {"band_gap_eV": 5.8, "gap_type": "direct, or nearly so", "least_direct_gap_eV": 5.8, "numerical_error_eV": 0.17, "band_gap_with_spin_orbit_eV": 5.79, "band_gap_in_r²SCAN_eV": 1.96, "quasiparticle_weight_at_valence_top": 0.73, "quasiparticle_weight_at_conduction_bottom": 0.72}, "ground_state": {"method": "r²SCAN+U", "program": "our DFT code", "energy_above_hull_meV_per_atom": 2, "band_gap_eV": 3.96, "magnetic_order": "antiferromagnetic"}, "notes_on_the_results": {"notes": ["Other k-points, in another valley or along a flat band, lie so near an edge in energy that whether the gap is direct is too close to tell.", "By their charge within the atoms' spheres, the states at the top are 85% Co d, and those at the bottom 86% Co d. In these runs r²SCAN's own gap is 1.96 eV, and these two states lie 2.00 eV apart in it. The electrons' permittivity ε∞, in the RPA on r²SCAN's orbitals, is 2.4 on the finest mesh. The quasiparticles' weights Z are 0.73 at the top and 0.72 at the bottom.", "Convergence: meshes of 2 and 8 k-points, with the screening and the empty bands cut off at 100 eV, put the two edge states 6.39 eV apart. Extrapolating the mesh changes that by +0.01 eV, and extrapolating the basis by −0.59 eV. These steps are numerical, and only their sum is G₀W₀'s gap. The basis's effect was found on a coarse mesh, in the chemical cell with parallel spins, with cutoffs of up to 330 eV, and carried to these states by a fit on their orbitals. The gap's numerical error is about ±0.17 eV, mostly from the basis.", "With spin–orbit coupling and the spins along c, the gap is 5.79 eV. The shifts are those of like states in self-consistent r²SCAN+U, at the edges' k-points and others near them in energy. That run has a U of 4 eV, starts from the collinear filling of the d orbitals, and tries no other.", "The remaining notes are on the crystal's structure and ground state.", "The crystal's structure is within 0.1 Å of space group Cmc2_1.", "The crystal's relaxation began in space group Cmc2_1 with 12 atoms in the primitive cell, and didn't keep that symmetry."]}, "run_times": {"this_property": ["VASP, G₀W₀@r²SCAN quasiparticle energies with ground states in r²SCAN+U and r²SCAN, 2 runs (100 eV screening cutoff, spin-polarised): 2.8 min (12 atoms, 3 k-points, 464 bands) and 16 min (24 atoms, 2 k-points, 928 bands) on 16 vCPUs (Intel Xeon).", "VASP, G₀W₀@r²SCAN quasiparticle energies with ground states in r²SCAN+U and r²SCAN, 3 runs (spin-polarised): from 15 min (12 atoms, 3 k-points, 1,760 bands, 260 eV screening cutoff) to 49 min (24 atoms, 2×2×2 k-mesh, 928 bands, 100 eV screening cutoff) on 32 vCPUs (AMD EPYC), summing to 97 min.", "VASP, r²SCAN+U band energies with and without spin–orbit coupling, including ground states in r²SCAN+U and r²SCAN (24 atoms, 2 k-points, spin-polarised): 28 min on 16 vCPUs (AMD EPYC).", "Together these used 64 vCPU-hours."]}}